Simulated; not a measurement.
{"formula": "ScIr6Al5", "space_group": "Immm", "property": "orbital make-up of the electronic states", "method": {"name": "r²SCAN, with Löwdin's projections of the states", "program": "our DFT code", "known_error": "In our tests on 61 crystals, our DFT code and VASP agreed within 0.05 eV on a centre and 1 point on a share nine times in ten, but another choice of orbitals often changes a share by 10 to 60% of itself, and typically moves a centre by 0.1 eV, or by 0.3 for an early metal's d and 0.7 for a metal's p."}, "notes": ["Our DFT code projects the states on free atoms' orbitals, made orthogonal by Löwdin's method, and our own script averages over energy, so counts and shares are approximate.", "A shell's centre is the mean energy of the middle 80% of its filled states, over all its element's atoms, and its marks are the means around their 10% and 90% points. Its count includes its share of the bonds, so a formally empty shell has one too.", "Energies are from the Fermi level, and states are counted down to −12 eV, or −17 for Sc 3d and Al 3p. A shell may have gaps between its marks, so its centre is a mean and needn't be a level. Weight in a distant band can pull a mark far out, and the centre too.", "Densities of states are of both spins, and are converged to about 5%, except beside narrow peaks and in dips. Those at the Fermi level are averaged over about 0.1 eV, so beside a steep edge they take in its tail.", "The rest of the states lies in shells that aren't named, such as most elements' outer s, or in no orbital, as between the atoms. Most metals' empty p shells aren't projected on, so their neighbours' counts and shares take in part of that weight.", "The d shell of Sc is wide enough to take in part of the neighbours' states, so its weight in the filled states and at the Fermi level can be too high.", "These states are calculated without spin–orbit coupling, which would split Ir 5d."], "structure": {"cell": {"a": 4.282, "b": 6.07, "c": 12.833}, "sites": [["Sc", "2a", 0, 0, 0], ["Ir", "4h", 0, 0.2396, 0.5], ["Ir", "8l", 0, 0.2551, 0.1701], ["Al", "2d", 0.5, 0, 0.5], ["Al", "4i", 0, 0, 0.3323], ["Al", "4j", 0.5, 0, 0.165]], "relaxed_in": "r²SCAN", "starting_structure": "a calculated one from the Alexandria database"}, "values": {"filled_shells": {"Sc 3d": {"electrons_per_atom": 2.0, "centre_eV": -4.02, "lower_mark_eV": -6.9, "upper_mark_eV": -1.4}, "Ir 5d": {"electrons_per_atom": 8.2, "centre_eV": -4.01, "lower_mark_eV": -6.5, "upper_mark_eV": -2.2}, "Al 3p": {"electrons_per_atom": 2.2, "centre_eV": -5.38, "lower_mark_eV": -9.1, "upper_mark_eV": -2.1}}, "states_at_the_fermi_level_per_eV_per_atom": 0.16, "mean_states_per_eV_per_atom_in_ranges_from_the_fermi_level": {"−1.5 to 0 eV": 0.14, "−0.3 to 0 eV": 0.12, "0 to 0.3 eV": 0.29, "0 to 1.5 eV": 0.46}, "shares_at_the_fermi_level_percent": {"Ir 5d": 71, "Al 3p": 14, "Sc 3d": 7, "the rest": 8}, "states_at_the_fermi_level_per_eV_per_atom_of_its_element": {"Sc 3d": 0.13, "Ir 5d": 0.23, "Al 3p": 0.052}}, "ground_state": {"method": "r²SCAN", "program": "our DFT code", "energy_above_hull_meV_per_atom": 3, "magnetic_order": "none"}, "notes_on_the_results": {"notes": ["Within 1.5 eV of the Fermi level the density of states, per eV and atom and averaged over about 0.1 eV, is highest (0.81) at +0.40 eV. It stays above half of that from +0.23 to +1.03 eV. Within 1.5 eV of the Fermi level it is lowest (0.085) at −0.30 eV."]}, "run_times": {"this_property": ["Our DFT code, r²SCAN single point with density of states (12 atoms, 9×9×9 k-mesh, 16×16×16 k-mesh for the density of states): 49 s on 16 vCPUs (AMD EPYC)."]}}